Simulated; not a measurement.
{"formula": "CaSc2", "space_group": "P4/nmm", "property": "Bader charges", "method": {"name": "r²SCAN, with Bader's analysis of the density", "program": "our DFT code", "known_error": "In our tests on over 100 crystals, our DFT code's and VASP's mean charges of an element differed by 0.01 e in the median, and by about 0.3 e at most, in perchlorates, where our DFT code's match a calculation with all the electrons."}, "notes": ["Sites are numbered by element in the order of the structure's list, and are given only where an element's atoms differ by 0.05 e or more.", "A Bader charge is not an oxidation state: in a salt it's usually smaller, and in an alloy it also counts how the atoms share the space.", "Our own script averages the atoms' charges, and gives any maximum of the density on a bond between two like atoms of a non-metal or metalloid to those atoms.", "Electrons between the atoms, as in an electride, count as an atom's unless the density has a maximum there."], "caution": "The crystal's structure or ground state is in some doubt; see the notes after the results.", "values": {"mean_charges_e": {"Ca": 0.98, "Sc": -0.49}, "charges_of_unlike_sites_e": {"Sc1": -0.37, "Sc2": -0.6}, "mean_basin_volumes_Å3": {"Ca": 22.8, "Sc": 34.3}}, "structure": {"origin_choice": 2, "cell": {"a": 3.734, "c": 13.104}, "sites": [["Ca", "2c", 0.25, 0.25, 0.1141], ["Sc", "2c", 0.25, 0.25, 0.4358], ["Sc", "2c", 0.25, 0.25, 0.6972]], "relaxed_in": "r²SCAN", "starting_structure": "a calculated one from the Alexandria database"}, "ground_state": {"method": "r²SCAN", "program": "our DFT code", "energy_above_hull_meV_per_atom": 111, "magnetic_order": "ferromagnetic"}, "notes_on_the_results": {"notes": ["The remaining notes are on the crystal's structure and ground state.", "DFT often gives a metal weak moments that the real one lacks, so this one's may not be real."]}, "run_times": {"this_property": ["Our DFT code, r²SCAN single point with Bader charges (6 atoms, 484 k-points, spin-polarised): 81 s on 4 vCPUs (Intel Xeon)."]}}